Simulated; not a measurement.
{"formula": "BaSrMgSbP", "space_group": "Cmc2_1", "property": "quasiparticle band gap", "method": {"name": "G₀W₀ from r²SCAN, without phonons or spin–orbit coupling, but for the values that name the coupling", "program": "dft", "known_error": "In our tests on 16 semiconductors with heavy atoms, none an oxide, G₀W₀ from r²SCAN missed the measured band gap by 0.2 eV on average without spin–orbit coupling, and by 0.13 with it."}, "notes": ["For the gap with spin–orbit coupling, each band edge is moved as the coupling moves it in r²SCAN.", "The DFT code gives the quasiparticle levels, and our own scripts extrapolate them in plane waves and k-points and interpolate them onto a denser mesh of k-points.", "Coordinates of k are in the reciprocal axes of the conventional cell."], "structure": {"cell": {"a": 4.579, "b": 17.342, "c": 8.055}, "sites": [["Ba", "4a", 0, 0.2185, 0], ["Sr", "4a", 0, 0.0365, 0.3668], ["Mg", "4a", 0, 0.4062, 0.2059], ["Sb", "4a", 0, 0.4329, 0.572], ["P", "4a", 0, 0.1592, 0.6277]], "relaxed_in": "r²SCAN+rVV10", "starting_structure": "a calculated one from the Open Quantum Materials Database"}, "values": {"band_gap_eV": 1.56, "gap_type": "indirect", "valence_top_at": "Γ", "conduction_bottom_at": "zone-boundary point k = (0, 1, 0)", "least_direct_gap_eV": 1.73, "least_direct_gap_at": "zone-boundary point k = (0, 1, 0)", "numerical_error_eV": 0.06, "quasiparticle_weight_at_valence_top": 0.76, "quasiparticle_weight_at_conduction_bottom": 0.78, "gap_between_the_same_states_in_r²SCAN_eV": 0.95, "gap_between_the_same_states_with_bare_exchange_eV": 5.7, "band_gap_with_spin_orbit_eV": 1.51, "least_direct_gap_with_spin_orbit_eV": 1.65}, "ground_state": {"method": "r²SCAN+rVV10", "program": "dft", "energy_above_hull_meV_per_atom": 19, "band_gap_eV": 0.92, "band_gap_with_spin_orbit_eV": 0.87, "magnetic_order": "none"}, "notes_on_the_results": {"notes": ["G₀W₀ starts from r²SCAN without rVV10, whose gap on this structure is 0.95 eV.", "On 48 k-points, with the screening and the empty bands cut off at 100 eV, G₀W₀'s gap is an unconverged 1.42 eV. Extrapolating the mesh, from 12 and 48 points, changes that by +0.02 eV. Extrapolating the basis, by runs with harder PAW files and cutoffs of up to 260 eV on a coarser mesh, and by a remainder that is fitted to higher cutoffs in small cells, changes it by +0.12 eV. The numerical error is about ±0.06 eV, mostly from the basis."]}, "run_times": {"this_property": ["G₀W₀@r²SCAN quasiparticle energies with their ground state, 4 runs (10 atoms): from 27 s (4 k-points, 776 bands, 100 eV screening cutoff) to 2.2 min (4 k-points, 1,595 bands, 165 eV screening cutoff) on 4 vCPUs (Intel Xeon), summing to 5.5 min.", "G₀W₀@r²SCAN quasiparticle energies with their ground state, 2 runs (10 atoms): 71 s (48 k-points, 776 bands, 100 eV screening cutoff) and 2.8 min (4 k-points, 3,101 bands, 260 eV screening cutoff) on 16 vCPUs.", "r²SCAN+rVV10 single point with band energies, 2 runs (10 atoms, 80 k-points): 27 s (bands at 1 k-point) and 29 s (bands at 11 k-points) on 4 vCPUs (Intel Xeon).", "r²SCAN single point, 2 runs (10 atoms): 12 s (36 k-points) and 26 s (144 k-points) on 4 vCPUs (AMD EPYC).", "r²SCAN single point with band energies (10 atoms, 80 k-points, bands at 102 k-points): 17 s on 16 vCPUs (AMD EPYC).", "r²SCAN single point with band energies (10 atoms, 80 k-points, bands at 22 k-points): 29 s on 4 vCPUs (AMD EPYC).", "r²SCAN+SOC single point with band energies (10 atoms, 48 k-points, with a search for the band edges over many further k-points): 16 s on 16 vCPUs (AMD EPYC).", "r²SCAN single point with band energies (10 atoms, 80 k-points, bands at 1 k-point): 28 s on 4 vCPUs (Intel Xeon).", "Together these used 1.7 vCPU-hours."]}}